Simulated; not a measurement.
{"formula": "La2Rh4BiAs3", "space_group": "P-4m2", "property": "relaxed structure and formation energy", "method": {"name": "r²SCAN", "program": "our DFT code", "known_error": "On compounds other than oxides and halides in our tests, it missed measured formation enthalpies by 0.06 eV per atom and volumes by 1.6% on average. Its competing phases and elements may have used any of our builds. Put on one zero, their energies agreed within 0.13 meV per atom in nine of ten, but about one magnetic run in fifty ended in another state."}, "notes": ["A learned potential took the relaxation's first steps, and DFT finished it. No distortion of lower symmetry was looked for, except any that an order of spins or orbitals brings, so the crystal may be unstable against one.", "The values with spin–orbit coupling rest on a further run, with no atom moved. All the others leave it out. In our tests on six compounds, our DFT code and VASP differed by 0.01 eV per atom on average in the coupling's effect on the formation energy.", "The hull is built from a list of measured and predicted phases of these elements, in the same method. Most of those were relaxed by a learned potential and then loosely by DFT, which in a few left the potential's cell as it was.", "In our tests the cohesive energies of 22 transition metals missed by 0.4 eV per atom on average, and a compound carries its elements' errors in proportion.", "Without spin–orbit coupling, which lowers free atoms of Tl, Pb, Bi and Po, the cohesive energy is too high.", "The states at the Fermi level are averaged over about 0.1 eV.", "A label such as Rh1 counts that element's sites, in the structure's order.", "Our list of phases has no other structure of this formula, so none was compared."], "caution": "Some of these results are doubtful; see the notes after them.", "values": {"formation_energy_eV_per_atom": -0.89, "energy_above_hull_meV_per_atom": 100, "cohesive_energy_eV_per_atom": 4.94, "band_gap_eV": 0.0, "states_at_fermi_level_per_eV_per_atom": 0.63, "unenhanced_sommerfeld_coefficient_mJ_per_K2_per_mol_of_atoms": 1.49, "density_g_per_cm3": 9.45, "volume_Å3_per_atom": 19.73, "magnetic_order": "none", "kind_of_order_is_decided_in_this_method": false, "list_of_orders": [{"order": "parallel spins (0.3 μB on Rh)", "energy_meV_per_magnetic_atom": 0}, {"order": "spins opposed in none of the Rh1–Rh2 pairs at 3.07 Å and all of the Rh1–Rh1 pairs at 10.54 Å (0.3 μB on Rh)", "energy_meV_per_magnetic_atom": 1.1}, {"order": "spins opposed in half of the Rh1–Rh2 pairs at 3.07 Å and all of the Rh1–Rh1 pairs at 10.54 Å (0.2 μB on Rh)", "energy_meV_per_magnetic_atom": 7.6}], "formation_energy_with_spin_orbit_eV_per_atom": -0.876, "band_gap_with_spin_orbit_eV": 0.0, "states_at_fermi_level_with_spin_orbit_per_eV_per_atom": 0.62, "dimensions_of_bonding": 3, "is_polar": false, "nearest_neighbours_Å": {"Rh–As": 2.4, "Rh–Bi": 2.7, "La–As": 3.24}, "neighbours": {"La": "6 As (4 at 3.24 and 2 at 3.57 Å), 8 Rh (4 at 3.24 and 4 at 3.34 Å) and 2 Bi at 3.57 Å [1 more As at 3.96 Å]", "Rh1 and Rh2": "4 As at 2.54 Å, 4 Rh at 3.01 Å and 4 La at 3.34 Å [RhAs₄ tetrahedron, angles 107 to 114°]", "Rh3": "3 As (1 at 2.40 and 2 at 2.70 Å), 2 Bi at 2.70 Å and 4 La at 3.24 Å", "Bi": "4 Rh at 2.70 Å, 4 As at 3.01 Å and 4 La at 3.57 Å", "As1": "4 Rh at 2.70 Å, 4 Bi at 3.01 Å and 4 La at 3.57 Å [distorted AsRh₄Bi₄La₄ cuboctahedron]", "As2": "5 Rh (1 at 2.40 and 4 at 2.54 Å) and 4 La at 3.24 Å"}, "lowest_mixture_of_other_formulas": [{"formula": "LaRh3As2", "space_group": "C2/m", "share_of_atoms": 0.72, "formation_energy_eV_per_atom": -0.96, "structure_is_from": "Alexandria"}, {"formula": "LaAs", "space_group": "Fm-3m", "share_of_atoms": 0.12, "formation_energy_eV_per_atom": -1.838, "structure_is_from": "the Materials Project"}, {"formula": "RhBi2", "space_group": "P2_1/c", "share_of_atoms": 0.12, "formation_energy_eV_per_atom": -0.22, "structure_is_from": "the Materials Project"}, {"formula": "LaBi", "space_group": "Fm-3m", "share_of_atoms": 0.04, "formation_energy_eV_per_atom": -1.312, "structure_is_from": "the Materials Project"}], "energy_above_that_mixture_meV_per_atom": 100}, "structure": {"cell": {"a": 4.255, "c": 10.897}, "sites": [["La", "2g", 0, 0.5, 0.2364], ["Rh", "1a", 0, 0, 0], ["Rh", "1b", 0.5, 0.5, 0], ["Rh", "2g", 0, 0.5, 0.6526], ["Bi", "1c", 0.5, 0.5, 0.5], ["As", "1d", 0, 0, 0.5], ["As", "2g", 0, 0.5, 0.8729]], "relaxed_in": "r²SCAN", "before_relaxation": {"source": "a calculated one from the Alexandria database", "space_group": "P-4m2", "cell": {"a": 4.263, "c": 11.055}, "sites": [["La", "2g", 0, 0.5, 0.2363], ["Rh", "1a", 0, 0, 0], ["Rh", "1b", 0.5, 0.5, 0], ["Rh", "2g", 0, 0.5, 0.6544], ["Bi", "1c", 0.5, 0.5, 0.5], ["As", "1d", 0, 0, 0.5], ["As", "2g", 0, 0.5, 0.8731]]}}, "notes_on_the_results": {"notes": ["Through its 6 As, La shares faces with 2 La, edges with 2 La, 9 Rh and 2 Bi, and corners with 8 La (La–As–La 130 to 137°), 10 Rh and 4 Bi. Through their 4 As, Rh1 and Rh2 each share edges with 4 La and 4 Rh, and corners with 8 La and 8 Rh (Rh–As–Rh 114 to 123°). Through its 3 As, Rh3 shares edges with 5 La and 2 Bi, and corners with 2 La, 10 Rh (Rh–As–Rh 104 to 123°) and 4 Bi. Through its 4 As, Bi shares edges with 4 La, 4 Rh and 4 Bi, and corners with 8 La, 8 Rh and 4 Bi (Bi–As–Bi 180°).", "The formation energy is relative to double hcp La, fcc Rh, rhombohedral Bi and black As (not its usual form).", "The magnetic order is undecided, since the lowest states are too close to rank with confidence. One of them has a net moment of 0.7 μB per formula unit, and the values are for another.", "This is the lowest state found from 11 collinear starts. The list's distances and energies, per magnetic atom, are from rougher runs with fewer k-points, on the structure relaxed from parallel spins. With the two compared states relaxed and with the full k-points, this state lies 0.9 meV per magnetic atom below parallel spins. The list leaves out further states, from +9.9 up. The atoms that count as magnetic here are half of the Rh."]}, "run_times": {"relaxation_and_ground_state": ["The learned potential PET-MAD, first guess at the structure, which DFT may not use (10 atoms): 13 s on 4 vCPUs (AMD EPYC).", "Our DFT code, r²SCAN single point, 9 runs (10 atoms): from 13 s (192 k-points, light settings) to 55 s (432 k-points, spin-polarised) on 4 vCPUs, summing to 4.2 min.", "Our DFT code, r²SCAN single point, 10 runs (spin-polarised): from 20 s (20 atoms, 98 k-points, light settings) to 69 s (40 atoms, 128 k-points) on 16 vCPUs (AMD EPYC), summing to 6.5 min.", "Our DFT code, r²SCAN relaxation, 9 runs: from 12 s (10 atoms, 196 k-points, 6 steps) to 7.6 min (40 atoms, 54 k-points, spin-polarised, 12 steps) on 16 vCPUs (AMD EPYC), summing to 29 min.", "Our DFT code, r²SCAN single point (10 atoms, 192 k-points, spin-polarised, light settings): 1.9 min on 4 vCPUs (AMD EPYC).", "Our DFT code, r²SCAN single point, 2 runs (20 atoms, spin-polarised, light settings): 92 s (96 k-points) and 1.7 min (128 k-points) on 16 vCPUs (AMD EPYC).", "Our DFT code, r²SCAN single point with band energies (10 atoms, 256 k-points, bands at 130 k-points): 16 s on 16 vCPUs (AMD EPYC).", "Our DFT code, r²SCAN single point with density of states (10 atoms, 147 k-points, 1,176-point k-mesh for the density of states): 14 s on 16 vCPUs (AMD EPYC).", "Our DFT code, r²SCAN+SOC single point with density of states (10 atoms, 147 k-points, 1,176-point k-mesh for the density of states): 40 s on 16 vCPUs (AMD EPYC).", "Together these used 11 vCPU-hours."]}}